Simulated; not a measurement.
{"formula": "CuAg14Zn", "space_group": "Amm2", "property": "Bader charges", "method": {"name": "r²SCAN, with Bader's analysis of the density", "program": "our DFT code", "known_error": "In our tests on over 100 crystals, our DFT code's and VASP's mean charges of an element differed by 0.01 e in the median, and by about 0.3 e at most, in perchlorates, where our DFT code's match a calculation with all the electrons."}, "notes": ["Sites are numbered by element in the order of the structure's list, and are given only where an element's atoms differ by 0.05 e or more.", "A Bader charge is not an oxidation state: in a salt it's usually smaller, and in an alloy it also counts how the atoms share the space.", "Our own script averages the atoms' charges, and gives any maximum of the density on a bond between two like atoms of a non-metal or metalloid to those atoms.", "Electrons between the atoms, as in an electride, count as an atom's unless the density has a maximum there."], "values": {"mean_charges_e": {"Cu": 0.08, "Ag": -0.03, "Zn": 0.31}, "charges_of_unlike_sites_e": {"Ag1": -0.01, "Ag2": -0.01, "Ag3": -0.01, "Ag4": -0.02, "Ag5": -0.06, "Ag6": -0.01, "Ag7": -0.04}, "mean_basin_volumes_Å3": {"Cu": 13.9, "Ag": 17.2, "Zn": 13.9}}, "structure": {"cell": {"a": 9.378, "b": 5.783, "c": 9.894}, "sites": [["Cu", "2a", 0, 0, 0], ["Ag", "2b", 0.5, 0, 0.1611], ["Ag", "2b", 0.5, 0, 0.6611], ["Ag", "4c", 0.2482, 0, 0.8315], ["Ag", "4c", 0.2491, 0, 0.3311], ["Ag", "4d", 0, 0.2496, 0.2534], ["Ag", "4e", 0.5, 0.2501, 0.9132], ["Ag", "8f", 0.2396, 0.2491, 0.0785], ["Zn", "2a", 0, 0, 0.4999]], "relaxed_in": "r²SCAN", "starting_structure": "a calculated one from the Alexandria database"}, "ground_state": {"method": "r²SCAN", "program": "our DFT code", "energy_above_hull_meV_per_atom": 37, "magnetic_order": "none"}, "run_times": {"this_property": ["Our DFT code, r²SCAN single point with Bader charges (16 atoms, 864 k-points): 1.8 min on 16 vCPUs (Intel Xeon)."]}}